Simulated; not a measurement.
{"formula": "Sr2Au6Si3", "space_group": "P-62m", "property": "optical response and colour of a metal", "method": {"name": "r²SCAN", "program": "dft", "known_error": "In our tests on 21 metals, its reflectance near 633 nm missed the measured one by 4 percentage points in the median, but by 19 to 28 in copper, TiN and AuAl₂, and in an earlier test by 38 in VN."}, "notes": ["The spectrum is that of independent particles, without local fields or spin–orbit coupling. The free electrons' damping isn't calculated, but taken as 0.1 eV. The transitions between bands are smeared by 0.1 eV, and their lifetimes, which would smooth peaks and dips, are left out.", "A reflectance is a flat surface's at normal incidence, and the colour is that of its mirror reflection in daylight. They and ε are means over polarisations. The film is free-standing and has that mean ε, and the sunlight is AM1.5G. The sphere is far smaller than the wavelength, and a value for a range is a mean over photon energy. The dip is the lowest clear local minimum from 390 to 750 nm, and its place is only rough.", "r²SCAN puts the filled d bands of Au too high, so any transitions from them begin too low, in a true metal by some tenths of an eV.", "The lowest plasmon is taken as the first energy at which ε₁ rises through zero with an ε₂ under 2, or under 5 if that zero is sharp. The strongest peak of energy loss can lie far higher. Over 8 eV ε₁ often grazes zero, so the plasmon can be many eV wide, and another zero could have counted. Its energy hasn't been tested against measurement."], "values": {"unscreened_plasma_energy_of_free_electrons_eV": 4.21, "least_unscreened_plasma_energy_over_polarisations_eV": 3.55, "polarisation_of_plasmon_and_onset": "along c", "lowest_plasmon_eV": 12.47, "interband_onset_eV": null, "reflectance_percent": {"450 nm": 45, "550 nm": 53, "633 nm": 59, "650 nm": 61}, "permittivity_at_633_nm": {"ε1": -5.0, "ε2": 15}, "dip_in_reflectance": {"wavelength_nm": 390, "reflectance_percent": 36}, "interband_ε2": {"0.5 eV": 44, "0.75 eV": 36, "1 eV": 37, "1.25 eV": 25, "1.5 eV": 20, "2 eV": 15, "3 eV": 8.2, "5 eV": 5.6}, "plasmonic_quality_−ε1/ε2_at_633_nm": 0.33, "colour_CIELAB": {"L*": 78, "a*": 1, "b*": 8, "C*": 8}, "sunlight_absorbed_by_an_opaque_piece_percent": 40, "daylight_through_a_10_nm_film_percent": 31, "width_of_hyperbolic_range_eV": 0.0, "absorption_of_a_small_sphere_in_water_um2_per_um3": {"400 to 700 nm": 24, "700 to 1350 nm": 5.2}, "mean_interband_ε2_from_800_to_2500_nm": 32}, "structure": {"cell": {"a": 7.71, "c": 4.439}, "sites": [["Sr", "2c", "1/3", "2/3", 0], ["Au", "3f", 0.2115, 0, 0], ["Au", "3g", 0.6696, 0, 0.5], ["Si", "3g", 0.347, 0, 0.5]], "relaxed_in": "r²SCAN", "starting_structure": "a calculated one from the Alexandria database"}, "ground_state": {"method": "r²SCAN", "program": "dft", "energy_above_hull_meV_per_atom": 33, "magnetic_order": "none"}, "notes_on_the_results": {"notes": ["The free electrons' plasma energy is 4.21 eV (3.5 across c and 5.3 along c). The plasmon is given for light polarised along c, where the crystal conducts best. That polarisation's ε₁ first rises through zero at 2.26 eV, but with an ε₂ of 6.0 that is too damped to count as a plasmon. The lowest zero that is sharp, or has little loss, is the plasmon at 12.47 eV.", "Up to 8 eV, the mean ε₂ of the transitions between bands has a local peak of 11 at 3.4 eV. For light polarised along c, the ε₂ of the transitions between bands is already over 1 at 0.3 eV, the lowest energy that is looked at, so no onset is given. A clear window, in which it stays under 1 just above the plasmon, is looked for only where the plasmon lies under 5 eV.", "At 633 nm, depending on the polarisation, it reflects 58% across c and 62% along c, a contrast of 3 points by the unrounded values.", "Between 0.5 and 5 eV, a small sphere of it in water absorbs with its most prominent peak at 3.06 eV, where its cross-section for each volume is 34 μm² per μm³ and ε is −0.82 + 7.3i for the polarisation that absorbs most. By 5 eV that cross-section has risen further, to 78. The sphere's plasmon needs ε₁ near −3.5 and a small ε₂.", "From 2.27 eV to 3.11 eV, ε₁ is negative for one polarisation and positive for another, and that is the widest of several such stretches. But to count as hyperbolic it has to be larger in size than ε₂ in both, and no such range is 0.05 eV wide. Within that stretch it comes nearest at 2.44 eV, where ε is −7.2 + 11i across c and 2.9 + 8.4i along c."]}, "run_times": {"this_property": ["r²SCAN single point with independent-particle optics (11 atoms, 360 k-points, 151 bands, k·p interpolation between the k-points): 2.3 min on 4 vCPUs (AMD EPYC)."]}}